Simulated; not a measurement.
{"formula": "Sc2V3Si4", "space_group": "P4_12_12", "property": "Bader charges", "method": {"name": "r²SCAN, with Bader's analysis of the density", "program": "our DFT code", "known_error": "In our tests on over 100 crystals, our DFT code's and VASP's mean charges of an element differed by 0.01 e in the median, and by about 0.3 e at most, in perchlorates, where our DFT code's match a calculation with all the electrons."}, "notes": ["Sites are numbered by element in the order of the structure's list, and are given only where an element's atoms differ by 0.05 e or more.", "A Bader charge is not an oxidation state: in a salt it's usually smaller, and in an alloy it also counts how the atoms share the space.", "Our own script averages the atoms' charges, and gives any maximum of the density on a bond between two like atoms of a non-metal or metalloid to those atoms.", "Electrons between the atoms, as in an electride, count as an atom's unless the density has a maximum there."], "caution": "The crystal's structure or ground state is in some doubt; see the notes after the results.", "structure": {"cell": {"a": 6.605, "c": 12.228}, "sites": [["Sc", "8b", 0.0021, 0.3376, 0.2196], ["V", "4a", 0.1689, 0.1689, 0], ["V", "8b", 0.0084, 0.8433, 0.1236], ["Si", "8b", 0.0408, 0.294, 0.8141], ["Si", "8b", 0.1297, 0.7965, 0.9303]], "relaxed_in": "r²SCAN", "starting_structure": "a calculated one from the Materials Project"}, "values": {"mean_charges_e": {"Sc": 1.48, "V": 0.8, "Si": -1.34}, "charges_of_unlike_sites_e": {"Si1": -1.3, "Si2": -1.38}, "mean_basin_volumes_Å3": {"Sc": 10.6, "V": 11.3, "Si": 19.6}}, "ground_state": {"method": "r²SCAN", "program": "our DFT code", "energy_above_hull_meV_per_atom": 0, "magnetic_order": "ferrimagnetic", "kind_of_order_is_decided_in_this_method": false}, "notes_on_the_results": {"notes": ["The remaining notes are on the crystal's structure and ground state.", "The magnetic order is undecided, since the lowest states are too close to rank with confidence. DFT often gives a metal weak moments that the real one lacks, so this one's may not be real."]}, "run_times": {"this_property": ["Our DFT code, r²SCAN single point with Bader charges (36 atoms, 192 k-points, spin-polarised): 5.5 min on 16 vCPUs (AMD EPYC)."]}}